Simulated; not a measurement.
{"formula": "TlAgTe3", "space_group": "C2/c", "property": "band gap", "method": {"name": "HSE06, without phonons or spin–orbit coupling, but for the values that name the coupling", "program": "dft", "known_error": "In our tests on 56 compounds of Tl, Pb or Bi, HSE06 without spin–orbit coupling missed the measured gap by 0.5 eV on average, and was usually too wide."}, "notes": ["HSE06's band edges were sought on its k-mesh, at points where the ground state's bands lie at or near their edges, and where its own levels pointed to a narrower gap. So a place that symmetry doesn't fix is usually taken from those bands, and is only rough.", "The change that spin–orbit coupling makes to the gap is from HSE06 made self-consistent with it.", "In our tests on 16 gaps under 4 eV, HSE06 with the coupling was 0.2 eV narrower than measured on average, and it can be 1 eV narrower in an ionic crystal.", "Coordinates of k are in the reciprocal axes of the conventional cell."], "structure": {"cell": {"a": 7.169, "b": 11.3, "c": 8.055, "beta": 101.99}, "sites": [["Tl", "4e", 0, 0.1662, 0.25], ["Ag", "4e", 0, 0.4355, 0.25], ["Te", "4e", 0, 0.7703, 0.25], ["Te", "8f", 0.251, 0.434, 0.0449]], "relaxed_in": "r²SCAN+rVV10", "starting_structure": "a calculated one from the Alexandria database"}, "values": {"band_gap_eV": 0.96, "gap_type": "indirect", "valence_top_at": "near k = (0.17, 1, 0.19)", "conduction_bottom_at": "near k = (0.14, 0.8, −0.23)", "least_direct_gap_eV": 1.27, "least_direct_gap_at": "near k = (0.47, 0.37, 0.19)", "band_gap_with_spin_orbit_eV": 0.79, "least_direct_gap_with_spin_orbit_eV": 1.17}, "ground_state": {"method": "r²SCAN+rVV10", "program": "dft", "energy_above_hull_meV_per_atom": 52, "band_gap_eV": 0.68, "band_gap_with_spin_orbit_eV": 0.54, "magnetic_order": "none"}, "notes_on_the_results": {"notes": ["At their nearest, the two edges' k-points lie 0.30 Å⁻¹ apart."]}, "run_times": {"this_property": ["HSE06 single point with band energies, 2 runs (10 atoms): 18 s (12 k-points, bands at 4 k-points) and 33 s (48 k-points, bands at 10 k-points) on 16 vCPUs (Intel Xeon).", "HSE06 single point (10 atoms, 48 k-points): 23 s on 16 vCPUs (Intel Xeon).", "HSE06+SOC single point with band energies (10 atoms, 12 k-points, bands at 4 k-points): 60 s on 16 vCPUs (AMD EPYC).", "Together these used 36 vCPU-minutes."]}}